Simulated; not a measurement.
{"formula": "C22H8F8I4", "space_group": "P-1", "property": "orbital make-up of the electronic states", "method": {"name": "r²SCAN+rVV10, with Löwdin's projections of the states", "program": "our DFT code", "known_error": "In our tests on 61 crystals, our DFT code and VASP agreed within 0.05 eV on a centre and 1 point on a share nine times in ten, but another choice of orbitals often changes a share by 10 to 60% of itself, and typically moves a centre by 0.1 eV, or by 0.3 for an early metal's d and 0.7 for a metal's p."}, "notes": ["Our DFT code projects the states on free atoms' orbitals, made orthogonal by Löwdin's method, and our own script averages over energy, so counts and shares are approximate.", "A shell's centre is the mean energy of the middle 80% of its filled states, over all its element's atoms, and its marks are the means around their 10% and 90% points. Its count includes its share of the bonds, so a formally empty shell has one too.", "Energies are from the valence-band top, and states are counted down to −12 eV. A shell may have gaps between its marks, so its centre is a mean and needn't be a level. Weight in a distant band can pull a mark far out, and the centre too.", "The shares of the highest filled and the lowest empty state are means over any states that are degenerate with them. Those within 0.3 eV can differ, since a flatter band nearby can outweigh that state.", "The rest of the states lies in shells that aren't named, such as most elements' outer s, or in no orbital, as between the atoms.", "These states are calculated without spin–orbit coupling, which would split I 5p.", "The remaining notes are on the crystal's structure and ground state.", "In a crystal of molecules, the gap in r²SCAN+rVV10 was typically 35 to 45% narrower than by G₀W₀ in our tests."], "caution": "Some of these results are doubtful; see the notes after them.", "values": {"filled_shells": {"C 2p": {"electrons_per_atom": 2.6, "centre_eV": -5.23, "lower_mark_eV": -10.0, "upper_mark_eV": -1.0}, "H 1s": {"electrons_per_atom": 0.7, "centre_eV": -5.69, "lower_mark_eV": -9.7, "upper_mark_eV": -2.8}, "I 5p": {"electrons_per_atom": 4.8, "centre_eV": -1.93, "lower_mark_eV": -5.0, "upper_mark_eV": -0.7}, "F 2p": {"electrons_per_atom": 5.2, "centre_eV": -6.6, "lower_mark_eV": -9.8, "upper_mark_eV": -3.8}}, "shares_within_0.3_eV_of_the_valence_band_top_percent": {"C 2p": 88, "I 5p": 10, "F 2p": 1, "the rest": 1}, "shares_within_0.3_eV_of_the_conduction_band_bottom_percent": {"C 2p": 50, "I 5p": 24, "F 2p": 5, "the rest": 21}, "shares_of_the_highest_filled_state_percent": {"C 2p": 86, "I 5p": 12, "the rest": 1}, "shares_of_the_lowest_empty_state_percent": {"I 5p": 33, "C 2p": 26, "F 2p": 8, "H 1s": 1, "the rest": 33}}, "structure": {"cell": {"a": 5.978, "b": 9.474, "c": 10.872, "alpha": 71.57, "beta": 86.59, "gamma": 82.04}, "sites": [["C", "2i", 0.0282, 0.2752, 0.4206], ["C", "2i", 0.1044, 0.4942, 0.5312], ["C", "2i", 0.1373, 0.6061, 0.5865], ["C", "2i", 0.2339, 0.2636, 0.4827], ["C", "2i", 0.2712, 0.3713, 0.5362], ["C", "2i", 0.3169, 0.1388, 0.0366], ["C", "2i", 0.3165, 0.7608, 0.8917], ["C", "2i", 0.384, 0.082, 0.165], ["C", "2i", 0.3839, 0.7036, 0.0198], ["C", "2i", 0.4304, 0.2446, 0.9459], ["C", "2i", 0.4313, 0.8652, 0.8005], ["H", "2i", -0.0005, 0.8102, 0.6215], ["H", "2i", 0.2952, 0.5968, 0.6347], ["H", "2i", 0.3622, 0.1693, 0.4877], ["H", "2i", 0.4289, 0.3634, 0.5838], ["I", "2i", 0.2114, 0.9248, 0.3009], ["I", "2i", 0.2159, 0.5444, 0.1556], ["F", "2i", 0.1415, 0.0923, -0.0024], ["F", "2i", 0.1408, 0.7136, 0.8528], ["F", "2i", 0.3564, 0.2957, 0.8246], ["F", "2i", 0.3623, 0.9123, 0.6779]], "relaxed_in": "r²SCAN+rVV10", "starting_structure": "a measured one from the Crystallography Open Database"}, "ground_state": {"method": "r²SCAN+rVV10", "program": "our DFT code", "energy_above_hull_meV_per_atom": 352, "magnetic_order": "none"}, "notes_on_the_results": {"notes": ["What a shell has below the lowest energy that is counted, as in the 2s bands of N, O and F, is left out, so its count can be short. That limit may run through a band here, so the marks and centres of C 2p may depend on it.", "The remaining notes are on the crystal's structure and ground state.", "Its volume ends 8% smaller than in the measured structure from which it began. The calculation leaves out thermal and zero-point expansion."]}, "run_times": {"this_property": ["Our DFT code, r²SCAN+rVV10 single point with density of states (42 atoms, 45 k-points, 420-point k-mesh for the density of states): 3.1 min on 16 vCPUs (Intel Xeon)."]}}